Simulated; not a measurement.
{"what": "the O 1s and Si 2p XPS lines at a defect", "defect": "interstitial H", "place": "5.6 Å into the amorphous SiO₂ from interface 1, strained Si₀.₇₅Ge₀.₂₅(001) under SiO₂", "stack": "SiO₂ on strained Si₀.₇₅Ge₀.₂₅(001)", "series": ["XPS lines: interstitial H beside site 153 in a stack of SiO₂ on Si(001) (model 3), and in stacks of the same bonding, by the channel's share of Ge", "XPS lines: interstitial H in a stack of SiO₂ on strained Si₀.₇₅Ge₀.₂₅(001), by its depth at interface 1, strained Si₀.₇₅Ge₀.₂₅(001) under SiO₂"], "model": "The clean cell has 208 atoms and is 10.9 × 10.9 Å in the plane. It repeats 18 Å of Si₀.₇₅Ge₀.₂₅ and 12 Å of amorphous SiO₂, with no vacuum. In the plane the Si₀.₇₅Ge₀.₂₅ has r²SCAN's lattice constant of Si (a = 5.444 Å). The alloy is ordered, but its atoms that bond to the film's anions are all Si, and so are those that bear H. Its band edges are those of a 16-atom cell of another order, which in r²SCAN lay within 0.06 eV (about 10% of the gap) of the mean of six random 64-atom ones. The film is one small, fully bonded network of about 2.2 g/cm³, which stands in for the glass. The channel's atoms with one, two and three bonds to O number 2, 5 and 2 at interface 1, and 2, 5 and 0 at interface 2. The cell has the bonds of a model of SiO₂ on Si(001). That is one of 48 networks that were annealed by switching bonds under a model of springs, with six H atoms on chosen sorts of site. The learned potential PET-MAD relaxed the lowest, and r²SCAN chose among eight for a low energy, a clean gap, a small field in the channel and a usual density. The cell was aged until 47 anneals and pushes with PET-MAD proposed nothing that r²SCAN put 0.01 eV lower. r²SCAN then relaxed its atoms and its period. A real interface has many local structures, and this is only one. The disorder of so small a cell leaves a built-in field of about 0.5 V/nm in the film, in HSE06, which shifts its levels with depth. The alloy's order has two planes of pure Si and two of half Ge in turn, which a trend with depth will follow. The three planes beside interface 2 have no Ge.", "method": "XPS binding energies by ΔSCF in VASP 6.6.1, with plane waves to 420 eV and PAW potentials, in the screened hybrid HSE06, the meta-GGA r²SCAN and the GGA PBEsol, each self-consistent. A binding energy is the total energy with one core electron taken from one atom, less the ground state's, with the atoms held. The valence electrons relax about the hole. The hole is spherical and has no spin, and the other core electrons are frozen, so there are no multiplets, spin–orbit splittings, satellites or widths. The structures were relaxed beforehand in our DFT code's HSE06. The runs have the one k-point (¼, ¼, ¼). The electron leaves the cell, and the hole's periodic images are removed by this study's own solution of Komsa and Pasquarello's model, with the layers' calculated optical permittivities. That leaves a lone hole at its nearest interface, with the thick layer on each side going on for ever, and with any layer of under 8.5 Å between them as it is. No layer has free carriers. The defect has the lowest form that a search found near its site, from starts that were built by rule or proposed by learned potentials. It's named as it was built, and its bonds show what it became. Only a few of the added and near atoms have a hole. Most near ones were picked for a bond to an added atom or for the largest change of their potential in our DFT code, so they aren't typical. Each charge has the spin that a search for lower electronic states found in our DFT code, and keeps it with the hole. Of the charges that stayed at the defect, those given are up to three that HSE06 has lowest as the Fermi level crosses the gap of Si₀.₇₅Ge₀.₂₅, with the one at its top, and the neutral one of a bare O vacancy. None under −4 was tried, and those over +4 only for some impurities and added protons. The defect's own images are removed by that model too, with static permittivities, and its cell is lined up with the clean stack at the far atoms. The PAW files are Ge_d_GW, H, O and Si_GW. VASP's warning from BRMIX comes once, as a charged cell's run starts from neutral atoms' densities, and is harmless there. Where mixing didn't settle, a run went on by direct minimisation, and any error from FEXCP is that first try's.", "known_errors": "Against measurements, this study's HSE06 values (r²SCAN's at metals) were off on average by 0.32 eV (28.4%) in 55 shifts of atoms at interfaces or defects (with the right sign in 50 of the 51 of 0.3 eV or more), 0.33 eV (12.1%) in 16 shifts between layers (with the right sign in 16 of the 16 of 0.3 eV or more) and 0.42 eV (42% of a typical shift of 1 eV) in 38 lines counted from another element's or from a metal's Fermi level. Our marks are 25% with nine right signs in ten for each of the first two groups, and 0.5 eV for the third. By those, the first misses. Without GeO₂'s values, whose miss led us to change Ge's PAW file, the first group was 0.29 eV (26.6%) off, and the first misses. 49 more measured values have no calculated one. A measured peak's assignment to a bonding is itself often inferred, and some were measured on another shell, as Ga's and Ge's 3d. Of the shifts in the first two groups, O's 12 were 0.50 eV (32.1%) off; Si's 36 were 0.20 eV (10.8%) off. As a test of the frozen core, HSE06's shifts between gas molecules were set against all-electron ΔSCF in PySCF: O 1s was, on average over 15 shifts, 0.02 eV (1%) off; Si 2p was, on average over 5 shifts, 0.26 eV (12%) too large. In r²SCAN, a cell of twice the area moved six shifts in three clean stacks by up to 0.04 eV (4% of a shift of 1 eV), and a 4 × 4 mesh of k-points by up to 0.01. A shift between two layers includes this model's interface dipole. Its error can only be judged from the band offsets, which have the functional's own error too. Over this study's defects the size checks average 0.02, 0.03 and 0.07 eV at charges 0, ±1 and ±2 (about 9, 3 and 6% of the initial-state changes), though far-reaching forms have none. At ±3 and ±4, where few have one, the correction for the defect's images averages 0.4 eV (25%). No higher charge has one, so those are the least sure. ", "conventions": "A shift is positive where the binding energy is higher, and counts from a layer's mean line in the clean stack: O 1s from that of the amorphous SiO₂ and Si 2p from that of the Si₀.₇₅Ge₀.₂₅. A mean line is that of the layer's regular inner atoms, with their mean initial state and the mean screening of up to three of them. A shift's initial-state part is that of the core's Kohn–Sham level in the ground state, and its final-state part is the rest, which comes from how the hole is screened. Each binding energy is calculated as a difference from the same line in a gas, and put on an absolute scale by the measured O 1s at 539.9 eV in H₂O (as given in Huang, J. Chem. Theory Comput., 20, 7990, 2024) and Si 2p at 107.3 eV in SiH₄ (as given in Ozaki, arXiv:1607.05544, 2016). A shift uses no measured value. The valence edge of Si₀.₇₅Ge₀.₂₅ is its bulk's, at the layer's middle in the clean stack, in each functional's own bands, and a crystal's includes spin–orbit coupling. Its distance from this cell's last filled level is our DFT code's, with r²SCAN's for PBEsol. A measurement from the Fermi level is higher by that level's height over the edge. An IAO charge is an atom's charge in our DFT code's intrinsic atomic orbitals, in HSE06, without the hole. Atoms keep their numbers in the clean stack. A depth counts from the plane that divides two layers, which an interface's own atoms can lie on either side of. Both interfaces are strained Si₀.₇₅Ge₀.₂₅(001) under SiO₂. Added atoms follow the last. A change is an atom's binding energy with the defect, less its own in the clean stack. Places in Å count from the defect's centre, with z across the layers. A size check is what a cell of twice the area, relaxed again, would add to a line's initial-state part, going by the potential at that atom in our DFT code's HSE06. The values don't include it.", "mean_lines_of_the_clean_stack": [{"line": "Si 2p", "layer": "Si₀.₇₅Ge₀.₂₅", "inner_atoms": 56, "of_which_a_hole_counts_in_the_mean": 1, "shift_eV": "the zero", "Si 2p binding energy from the valence edge of Si₀.₇₅Ge₀.₂₅, eV": {"HSE06": 99.41, "r²SCAN": 99.53, "PBEsol": 99.84}, "standard_deviation_of_their_initial_state_shifts_in_PBEsol_eV": 0.09, "slope_of_the_layer's_initial_state_shifts_along_z_in_PBEsol_eV_per_nm": -0.04, "part of the line that is screening by the other layers, in the continuum model, eV": 0.02}, {"line": "Si 2p", "layer": "amorphous SiO₂", "inner_atoms": 17, "of_which_a_hole_counts_in_the_mean": 3, "shift_eV": {"HSE06": 4.19, "r²SCAN": 4.3, "PBEsol": 3.9}, "Si 2p binding energy from the valence edge of Si₀.₇₅Ge₀.₂₅, eV": {"HSE06": 103.6, "r²SCAN": 103.83, "PBEsol": 103.75}, "standard_deviation_of_their_initial_state_shifts_in_PBEsol_eV": 0.22, "slope_of_the_layer's_initial_state_shifts_along_z_in_PBEsol_eV_per_nm": 0.67, "part of the line that is screening by the other layers, in the continuum model, eV": -0.24}, {"line": "O 1s", "layer": "amorphous SiO₂", "inner_atoms": 28, "of_which_a_hole_counts_in_the_mean": 3, "shift_eV": "the zero", "O 1s binding energy from the valence edge of Si₀.₇₅Ge₀.₂₅, eV": {"HSE06": 532.59, "r²SCAN": 532.88, "PBEsol": 533.03}, "standard_deviation_of_their_initial_state_shifts_in_PBEsol_eV": 0.15, "slope_of_the_layer's_initial_state_shifts_along_z_in_PBEsol_eV_per_nm": 0.67, "part of the line that is screening by the other layers, in the continuum model, eV": -0.24}], "the_same_atoms_in_the_clean_stack": [{"atom": "O198", "place": "4.2 Å into the amorphous SiO₂ from interface 1", "bonds_angstrom": {"Si117": 1.609, "Si137": 1.611}, "bond_angles_degrees": [147], "iao_charge": -0.93, "O 1s shift, eV": {"HSE06": -0.23, "r²SCAN": -0.22, "PBEsol": -0.23}, "parts_of_PBEsol's_shift_eV": {"initial_state": -0.11, "final_state": -0.12}}, {"atom": "Si135", "place": "3.0 Å into the amorphous SiO₂ from interface 1", "bonds_angstrom": {"O169": 1.604, "O172": 1.611, "O174": 1.623, "O206": 1.624}, "iao_charge": 1.84, "Si 2p shift, eV": {"HSE06": 3.86, "r²SCAN": 3.96, "PBEsol": 3.56}, "parts_of_PBEsol's_shift_eV": {"initial_state": 1.4, "final_state": 2.16}}, {"atom": "O169", "place": "3.6 Å into the amorphous SiO₂ from interface 1", "bonds_angstrom": {"Si122": 1.597, "Si135": 1.604}, "bond_angles_degrees": [164], "iao_charge": -0.93, "O 1s shift, eV": {"HSE06": 0.0, "r²SCAN": 0.0, "PBEsol": -0.01}, "parts_of_PBEsol's_shift_eV": {"initial_state": 0.03, "final_state": -0.04}}], "with_the_defect": [{"charge": "+1", "net_spin_moment_mu_B": 0, "Fermi levels at which our DFT code's HSE06 has it lowest of the charges that stayed at the defect, in eV over the valence edge of Si₀.₇₅Ge₀.₂₅ where that layer comes nearest, in a gap of 0.91 eV": [0.0, 0.7], "place": "4.8 Å into the amorphous SiO₂ from interface 1", "new_bonds_angstrom": {"O198–H209": 1.05}, "atoms_with_a_hole": [{"atom": "O198", "which": "bonded to the added H", "place": "4.2 Å into the amorphous SiO₂ from interface 1", "bonds_angstrom": {"H209": 1.05, "Si117": 1.724, "Si137": 1.725}, "bond_angles_degrees": [106, 115, 139], "iao_charge": -0.79, "O 1s shift, eV": {"HSE06": 2.92, "r²SCAN": 2.88, "PBEsol": 2.7}, "parts_of_PBEsol's_shift_eV": {"initial_state": 2.84, "final_state": -0.14}, "change_eV": {"HSE06": 3.15, "r²SCAN": 3.11, "PBEsol": 2.93}, "parts_of_PBEsol's_change_eV": {"initial_state": 2.95, "final_state": -0.02}, "size_check_eV": 0.0}, {"atom": "Si135", "which": "4.8 Å from the defect's centre", "place": "3.0 Å into the amorphous SiO₂ from interface 1", "bonds_angstrom": {"O169": 1.597, "O172": 1.61, "O174": 1.613, "O206": 1.647}, "iao_charge": 1.84, "Si 2p shift, eV": {"HSE06": 4.56, "r²SCAN": 4.64, "PBEsol": 4.19}, "parts_of_PBEsol's_shift_eV": {"initial_state": 2.04, "final_state": 2.15}, "change_eV": {"HSE06": 0.7, "r²SCAN": 0.68, "PBEsol": 0.62}, "parts_of_PBEsol's_change_eV": {"initial_state": 0.64, "final_state": -0.02}, "size_check_eV": 0.0}, {"atom": "O169", "which": "5.5 Å from the defect's centre", "place": "3.6 Å into the amorphous SiO₂ from interface 1", "bonds_angstrom": {"Si135": 1.597, "Si122": 1.6}, "bond_angles_degrees": [164], "iao_charge": -0.92, "O 1s shift, eV": {"HSE06": 0.54, "r²SCAN": 0.53, "PBEsol": 0.47}, "parts_of_PBEsol's_shift_eV": {"initial_state": 0.5, "final_state": -0.03}, "change_eV": {"HSE06": 0.54, "r²SCAN": 0.53, "PBEsol": 0.48}, "parts_of_PBEsol's_change_eV": {"initial_state": 0.47, "final_state": 0.01}, "size_check_eV": 0.01}], "near_atoms_angstrom": {"H209": [0.0, 0.0, 0.0], "O198": [0.69, 0.57, -0.54], "O168": [-1.11, -0.59, 0.62], "Si117": [-0.22, 1.71, -1.46], "O183": [-1.7, 1.25, -1.04], "Si137": [2.34, 0.09, -0.34], "Si126": [-2.42, 0.1, -0.15], "Si119": [-0.78, -0.86, 2.22], "O193": [2.24, -1.45, 0.11], "O180": [0.62, -1.65, 2.14], "O164": [-0.62, 0.58, 2.88], "Si132": [1.49, -2.53, 1.1], "O153": [2.91, 0.98, 0.86], "O206": [0.27, 3.15, -0.96], "O200": [0.02, 1.52, -3.02], "O166": [-3.11, -1.08, -0.98], "O201": [2.91, 0.41, -1.79], "Si135": [0.95, 4.39, -1.79], "O169": [2.34, 4.87, -1.16]}, "PBEsol's initial-state changes of the near atoms' lines, with no hole, eV": {"O198 1s": 2.95, "O168 1s": 1.86, "Si117 2p": 1.45, "O183 1s": 1.29, "Si137 2p": 1.37, "Si126 2p": 1.24, "Si119 2p": 1.11, "O193 1s": 1.09, "O180 1s": 0.96, "O164 1s": 0.81, "Si132 2p": 0.84, "O153 1s": 1.02, "O206 1s": 1.06, "O200 1s": 0.93, "O166 1s": 0.93, "O201 1s": 0.93}}, {"charge": "−1", "net_spin_moment_mu_B": 0, "Fermi levels at which our DFT code's HSE06 has it lowest of the charges that stayed at the defect, in eV over the valence edge of Si₀.₇₅Ge₀.₂₅ where that layer comes nearest, in a gap of 0.91 eV": [0.7, 0.91], "place": "4.5 Å into the amorphous SiO₂ from interface 1", "new_bonds_angstrom": {"Si135–H209": 1.5}, "atoms_with_a_hole": [{"atom": "O198", "which": "3.0 Å from the defect's centre", "place": "4.2 Å into the amorphous SiO₂ from interface 1", "bonds_angstrom": {"Si137": 1.605, "Si117": 1.636}, "bond_angles_degrees": [150], "iao_charge": -0.93, "O 1s shift, eV": {"HSE06": -1.11, "r²SCAN": -1.08, "PBEsol": -1.04}, "parts_of_PBEsol's_shift_eV": {"initial_state": -0.83, "final_state": -0.21}, "change_eV": {"HSE06": -0.88, "r²SCAN": -0.86, "PBEsol": -0.81}, "parts_of_PBEsol's_change_eV": {"initial_state": -0.72, "final_state": -0.09}, "size_check_eV": 0.01}, {"atom": "Si135", "which": "bonded to the added H", "place": "3.3 Å into the amorphous SiO₂ from interface 1", "bonds_angstrom": {"H209": 1.495, "O172": 1.675, "O174": 1.714, "O169": 1.746, "O206": 1.757}, "iao_charge": 1.53, "Si 2p shift, eV": {"HSE06": 1.72, "r²SCAN": 1.87, "PBEsol": 1.57}, "parts_of_PBEsol's_shift_eV": {"initial_state": -0.36, "final_state": 1.93}, "change_eV": {"HSE06": -2.14, "r²SCAN": -2.09, "PBEsol": -1.99}, "parts_of_PBEsol's_change_eV": {"initial_state": -1.76, "final_state": -0.23}, "size_check_eV": 0.01}, {"atom": "O169", "which": "2.3 Å from the defect's centre", "place": "3.1 Å into the amorphous SiO₂ from interface 1", "bonds_angstrom": {"Si122": 1.566, "Si135": 1.746}, "bond_angles_degrees": [136], "iao_charge": -0.94, "O 1s shift, eV": {"HSE06": -2.71, "r²SCAN": -2.67, "PBEsol": -2.54}, "parts_of_PBEsol's_shift_eV": {"initial_state": -2.2, "final_state": -0.34}, "change_eV": {"HSE06": -2.71, "r²SCAN": -2.68, "PBEsol": -2.54}, "parts_of_PBEsol's_change_eV": {"initial_state": -2.22, "final_state": -0.32}, "size_check_eV": 0.0}], "near_atoms_angstrom": {"H209": [0.0, 0.0, 0.0], "Si135": [-0.59, 0.6, -1.23], "O206": [-1.96, -0.48, -1.03], "O169": [0.8, 1.65, -1.35], "O174": [-0.24, -0.03, -2.78], "O172": [-1.62, 1.93, -1.22], "Si122": [2.26, 1.64, -0.78], "O198": [-0.85, -2.83, -0.3], "Si117": [-1.94, -2.04, -1.25], "O179": [2.99, 0.18, -0.73], "O163": [0.86, 1.26, 2.71], "O153": [1.36, -2.61, 1.12], "O149": [2.35, 2.22, 0.74], "Si137": [0.62, -3.42, -0.09], "O143": [-0.86, -0.78, 3.5], "Si140": [0.57, -0.02, 3.66], "Si141": [1.79, 2.51, 2.2]}, "PBEsol's initial-state changes of the near atoms' lines, with no hole, eV": {"Si135 2p": -1.76, "O206 1s": -2.21, "O169 1s": -2.22, "O174 1s": -1.38, "O172 1s": -1.56, "Si122 2p": -1.23, "O198 1s": -0.72, "Si117 2p": -1.29, "O179 1s": -0.76, "O163 1s": -0.49, "O153 1s": -0.49, "O149 1s": -0.72, "Si137 2p": -0.5, "O143 1s": -0.39, "Si140 2p": -0.39, "Si141 2p": -0.52}}], "agreement_of_the_functionals_on_the_changes": {"margin": 0.1, "all methods": {"on_each_atom's_sign": {"agree": 6, "disagree": 0}, "on_each_pair's_order": {"agree": 15, "disagree": 0}}, "r²SCAN against HSE06": {"on_each_atom's_sign": {"agree": 6, "disagree": 0}, "on_each_pair's_order": {"agree": 15, "disagree": 0}, "mean_difference": 0.005, "mean_absolute_difference_as_percent_of_the_mean_size": 1.7, "mean_absolute_difference_in_changes_between_atoms_as_percent_of_their_mean_size": 1.6}, "PBEsol against HSE06": {"on_each_atom's_sign": {"agree": 6, "disagree": 0}, "on_each_pair's_order": {"agree": 15, "disagree": 0}, "mean_difference": 0.005, "mean_absolute_difference_as_percent_of_the_mean_size": 7.4, "mean_absolute_difference_in_changes_between_atoms_as_percent_of_their_mean_size": 7.1}}, "median minutes for one hole on 32 CPUs, with each functional starting from the last one's orbitals": {"PBEsol": 3.3, "r²SCAN": 4.1, "HSE06": 19.4}, "run_times": ["single points of the ground state in VASP, in PBEsol, then r²SCAN, then HSE06, 3 runs (208 to 209 atoms): 2,056 to 4,772 s each on 32 vCPUs (AMD EPYC, Intel Xeon).", "single points with a core hole in VASP, in PBEsol, then r²SCAN, then HSE06, 16 runs (208 to 209 atoms): 1,120 to 2,847 s each on 32 vCPUs (AMD EPYC, Intel Xeon)."]}